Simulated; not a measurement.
{"formula": "Y5Ge6", "space_group": "Cmmm", "property": "surface energy and work function", "of": {"face": "(0 0 1)", "termination": "half a plane of Y2Ge4, with Y3Ge2 at 2.13 Å beneath it as cut"}, "method": {"name": "r²SCAN on a slab", "program": "dft", "known_error": "In our r²SCAN tests, work functions were 0.2 eV too low on average and up to 0.7 (37 faces of 16 crystals), and five elements' mean surface energies within 21% of measurement; compounds' are untested."}, "notes": ["The surface stress is rough: in our test on one face of a metal, it went from 0.8 to 1.9 N/m with the mesh and the thickness.", "The cut leaves half of one plane on each side, and a face that ends in a whole plane can have very different values.", "The cut breaks 31.2 Y–Ge (2.94 to 3.59 Å), 3.5 Y–Y (3.55 Å) and 1.7 Ge–Ge (2.43 Å) bonds per nm², for the two new faces together.", "The slab is bare and stoichiometric. A learned potential (PET-OMat) chose its cut and starting positions, from which r²SCAN relaxed it. A reconstruction may have been missed, and no other thickness was tried."], "values": {"surface_energy_J_per_m2": 1.52, "work_function_eV": 3.3, "tensile_surface_stress_averaged_over_directions_N_per_m": 0.6, "outer_atoms_move_out_from_slab_middle_A": {"Ge": -0.18, "Y": -0.21}}, "structure": {"cell": {"a": 3.971, "b": 29.012, "c": 4.262}, "sites": [["Y", "2a", 0, 0, 0], ["Y", "4i", 0, 0.3856, 0], ["Y", "4j", 0, 0.1992, 0.5], ["Ge", "4i", 0, 0.2813, 0], ["Ge", "4j", 0, 0.0996, 0.5], ["Ge", "4j", 0, 0.4581, 0.5]], "relaxed_in": "r²SCAN", "starting_structure": "a calculated one from the Alexandria database", "slab": {"atoms": 33, "thickness_A": 12.8, "surface_cell": {"a": 3.97, "b": 14.64, "gamma": 97.8}}}, "ground_state": {"method": "r²SCAN", "program": "dft", "energy_above_hull_meV_per_atom": 45, "magnetic_order": "none"}, "notes_on_the_results": {"notes": ["Another cut of this face gives 1.51 J/m², as the mean of its two sides."]}, "run_times": {"this_property": ["The learned potential PET-OMat, first guess at the structure, which DFT may not use (11 atoms): 12 s on 4 vCPUs (AMD EPYC).", "The learned potential PET-OMat, screening and relaxations of candidate slabs, 3 runs (at most 112 atoms): from 41 s (1 face) to 4.2 min (14 faces) on 16 vCPUs (AMD EPYC), summing to 6.2 min.", "r²SCAN relaxation in a fixed cell, 5 runs (cell with vacuum): from 31 s (22 atoms, 45 k-points, 5 steps) to 69 s (33 atoms, 30 k-points, 5 steps) on 16 vCPUs (AMD EPYC), summing to 3.9 min.", "r²SCAN single point, 9 runs: from 28 s (22 atoms, 91 k-points, cell with vacuum) to 71 s (33 atoms, 56 k-points, cell with vacuum) on 16 vCPUs (AMD EPYC), summing to 6.6 min.", "Together these used 4.5 vCPU-hours.", "These runs were for 5 cuts of its faces together."]}}